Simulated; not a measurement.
{"formula": "CsScCl3", "space_group": "P6_3/mmc", "property": "a calculation that gave no result", "of": {"calculation": "the spins' linear response", "settings": {"transition": "Curie", "functional": "r2SCAN"}}, "method": {"name": "the spins' linear response, for the crystal as relaxed in r²SCAN+rVV10", "program": "dft"}, "notes": ["The remaining notes are on the crystal's structure and ground state.", "Without a U, r²SCAN+rVV10 can turn an insulating oxide or halide with moments into a metal.", "r²SCAN+rVV10 can give a metal moments that are too large, or that the real one lacks, and can choose the wrong order."], "structure": {"cell": {"a": 7.368, "c": 5.904}, "sites": [["Cs", "2c", "1/3", "2/3", 0.25], ["Sc", "2a", 0, 0, 0], ["Cl", "6h", 0.8345, 0.669, 0.25]], "relaxed_in": "r²SCAN+rVV10", "starting_structure": "a measured one from the Crystallography Open Database"}, "ground_state": {"method": "r²SCAN+rVV10", "program": "dft", "energy_above_hull_meV_per_atom": 4, "magnetic_order": "ferromagnetic", "kind_of_order_is_decided_in_this_method": false}, "notes_on_the_results": {"notes": ["The calculation in r²SCAN gave no ordering temperature. In this calculation the moments die, so there is nothing to couple."]}, "run_times": {"this_calculation": ["r²SCAN single point (10 atoms, 80 k-points, spin-polarised, light settings): 9 s on 4 vCPUs (AMD EPYC)."]}}